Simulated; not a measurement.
{"formula": "Ni3S2", "space_group": "R32", "property": "sound speeds, the Debye temperature, and rough estimates of the thermal conductivity", "method": {"name": "Christoffel's equation for sound, starting from the crystal as relaxed in PBE+D3", "program": "dft", "run_in": "PBE+D3", "by_quantity": ["Debye temperature, longitudinal speed of sound, transverse speed of sound: PBE+D3, from the elastic constants"], "in_general": "The elastic constants, from strained cells in the ground state's own method, give the speeds and the Debye temperature. Cahill's model gives the conductivity of a glass, and Slack's formula a rough one for the crystal, with no scattering calculated and the anharmonicity guessed from Poisson's ratio. In our test on 51 measured crystals, with r²SCAN's elastic constants, Slack's was typically off by a factor of 2.6, either way. The ground state's own program gives the stresses. Our own scripts fit the elastic constants to them, and apply the published formulas."}, "caution": "Some of these results are doubtful; see the notes after them.", "values": {"longitudinal_sound_speed_of_a_polycrystal_in_km/s": 5.93, "shear_sound_speed_of_a_polycrystal_in_km/s": 3.1, "Debye_mean_of_the_sound_speeds_in_km/s": 3.45, "highest_sound_speed_in_any_direction_in_km/s": 6.17, "lowest_sound_speed_in_any_direction_in_km/s": 2.79, "acoustic_impedance_of_a_polycrystal_in_MRayl": 36.3, "Debye_temperature_from_the_elastic_constants_in_K": 437, "least_lattice_thermal_conductivity_at_300_K_by_Cahill's_model_in_W/(m_K)": 1.05, "lattice_thermal_conductivity_at_300_K_by_Slack's_formula_in_W/(m_K)": null}, "structure": {"cell": {"a": 5.661, "c": 7.043}, "sites": [["Ni", "9d", 0.7436, 0, 0], ["S", "6c", 0, 0, 0.2476]], "relaxed_in": "PBE+D3", "starting_structure": "a measured one from the Crystallography Open Database"}, "notes_on_the_results": {"notes": ["Sound, from the elastic constants by the DFT code's PBE+D3: in a polycrystal 5.93 km/s lengthwise and 3.10 in shear, from a bulk modulus of 137 GPa, a shear modulus of 58.7 GPa and a density of 6.12 g/cm³. Its acoustic impedance is 36.3 MRayl.", "The three waves' speeds in km/s are 6.15, 3.13 and 2.79 along a; 6.05, 3.02 and 3.02 along c. Over all directions they range from 2.79 to 6.17.", "Debye temperature: 437 K, from a mean speed of 3.45 km/s, which is over the single crystal's directions and weights the slowest waves most.", "Cahill's model gives 1.05 W/(m K) at 300 K for the conductivity that its lattice would have as a glass, which is roughly the least that it could have.", "In PBE+D3 it is a metal, whose electrons carry and scatter heat, so Slack's estimate is left out."], "on_the_method": {"caveats": ["D3's coefficients change steeply with this crystal's size, which may have given it a false cell, energy, modulus or magnetic order."]}}, "run_times": {"this_calculation": ["PBE+D3 relaxation in a fixed cell for the elastic constants, 4 runs (5 atoms, 17×17×17 k-mesh): from 47 s (3 steps) to 97 s (5 steps) on 16 vCPUs (AMD EPYC), summing to 4.5 min."]}}